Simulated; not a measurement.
{"formula": "Sr2Ga5Al3", "space_group": "Ibam", "property": "plasma frequency and Fermi velocity", "method": {"name": "r²SCAN", "program": "The DFT code and BoltzTraP2 26.3.1", "known_error": "In our tests on 28 metals, its plasma frequencies missed the measured ones by 13% in the median and were mostly too high, most of all in the magnets Fe and FeSn, at 1.7 and 2.6 times the measured."}, "notes": ["BoltzTraP2 interpolated the bands from 12836 irreducible k-points. The sums over the Fermi surface are at 300 K, without spin–orbit coupling. The plasma frequency is Drude's, unscreened. All electrons are taken to have one mean free path λ, which isn't calculated. Correlations that make electrons heavier are left out."], "structure": {"cell": {"a": 10.807, "b": 12.568, "c": 6.264}, "sites": [["Sr", "8j", 0.2418, 0.1259, 0], ["Ga", "4a", 0, 0, 0.25], ["Ga", "8g", 0, 0.2624, 0.25], ["Ga", "8j", 0.1394, 0.3804, 0], ["Al", "4b", 0.5, 0, 0.25], ["Al", "8j", 0.1247, 0.8705, 0]], "relaxed_in": "r²SCAN", "starting_structure": "a calculated one from the Alexandria database"}, "values": {"plasma_frequency_eV": 4.18, "rms_fermi_velocity_1e5_m_per_s": 8.0, "resistivity_times_mean_free_path_1e-16_ohm_m2": 24.0, "lowest_plasma_frequency_eV": 2.36, "highest_plasma_frequency_eV": 4.94, "resistivity_times_mean_free_path_along_best_axis_1e-16_ohm_m2": 17.7, "resistivity_times_mean_free_path_along_worst_axis_1e-16_ohm_m2": 64.9}, "ground_state": {"method": "r²SCAN", "program": "dft", "energy_above_hull_meV_per_atom": 26, "magnetic_order": "none"}, "notes_on_the_results": {"notes": ["The plasma frequency is 4.94 eV along b, 4.74 along c and 2.36 along a, with a root mean square of 4.18. On their own k-mesh, these sums have 0.22 states per eV and atom at the Fermi level.", "The resistivity times λ is 17.7 × 10⁻¹⁶ Ω m² along b, 18.8 along c and 64.9 along a, with a harmonic mean of 24.0."]}, "run_times": {"this_property": ["r²SCAN single point with band energies, 21 runs (20 atoms, 144 k-points): from 17 s (bands at 38 k-points) to 3.0 min (bands at 1,834 k-points) on 16 vCPUs (AMD EPYC), summing to 31 min.", "BoltzTraP2, band interpolation and Boltzmann transport, 5 runs (20 atoms, 4 bands): from 3 s (38 irreducible k-points) to 14 s (1,619 irreducible k-points) on 4 vCPUs (AMD EPYC), summing to 34 s.", "BoltzTraP2, band interpolation and Boltzmann transport, 2 runs (20 atoms, 4 bands): 87 s (4,508 irreducible k-points) and 8.9 min (12,836 irreducible k-points) on 32 vCPUs.", "Together these used 14 vCPU-hours."]}}